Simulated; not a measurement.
{"formula": "LaTiGe", "space_group": "I4/mmm", "property": "a calculation that gave no result", "of": {"calculation": "magnetocrystalline anisotropy", "settings": {"functional": "r2SCAN", "self-consistent": false}}, "method": {"name": "magnetocrystalline anisotropy, for the crystal as relaxed in r²SCAN", "program": "dft"}, "notes": ["The remaining notes are on the crystal's structure and ground state.", "r²SCAN can give a metal moments that are too large, or that the real one lacks, and can choose the wrong order."], "structure": {"cell": {"a": 4.19, "c": 16.373}, "sites": [["La", "4e", 0, 0, 0.1733], ["Ti", "4c", 0, 0.5, 0], ["Ge", "4e", 0, 0, 0.388]], "relaxed_in": "r²SCAN", "starting_structure": "a calculated one from the Alexandria database"}, "ground_state": {"method": "r²SCAN", "program": "dft", "energy_above_hull_meV_per_atom": 10, "magnetic_order": "ferromagnetic"}, "notes_on_the_results": {"notes": ["The anisotropy is not settled, since the spins' response to spin–orbit coupling could not be solved."]}, "run_times": {"this_calculation": ["r²SCAN single point with force-theorem magnetic anisotropy, stopped by an error (6 atoms, 243 k-points, spin-polarised): 17 s on 16 vCPUs (AMD EPYC)."]}}